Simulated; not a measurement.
{"material": "amorphous CaSiO₃ on 4H-SiC", "family": "amorphous insulators on GaN and silicon carbide", "design": {"channel": "4H-SiC", "host": "Si", "guest": "Ca", "share": 0.5, "nitrogen": 0}, "what": "one periodic stack of amorphous CaSiO₃ and 4H-SiC(0001), with two interfaces", "formula": "Ca21C120H24O75Si141", "method": "Quenched from the melt with the learned potential PET-MAD, and partly relaxed in r²SCAN with the channel's inner planes held. The barriers use this stack's line-up, HSE06 edges for the channel, and dielectric-dependent PBE0 edges for the vibrating glass. The channel is two mirrored halves, whose backs are capped with hydrogen and face each other across a gap.", "check_against_measurements": {"summary": "Barriers for holes were compared with 18 photoemission values from three groups, mostly of simple oxides on GaN. A change of insulator within one group's values was 0.63 eV off, against 1.03 eV for predicting no change, but among the metal oxides alone it was hardly better than predicting no change. Barriers for electrons failed the same check (1.6 eV off, no better than no change), and oxynitrides, the interface's own dipole and the other properties are unchecked.", "properties": {"barrier for holes": {"bar": "missed, with an error in a change of 0.63 eV, where 0.5 was allowed and predicting no change gives 1.03", "least_change_taken_as_resolved": "0.65 eV"}}, "failed": {"barrier for electrons": "an error in a change of 1.63 eV, against a bar of 0.50 and 1.60 for predicting no change"}}, "known_limit": "Against 12 measured cases on GaN and SiC, ten of this method's conduction edges were within about 0.8 eV, as often high as low. MgO's was about 3 eV too low, and that of an oxide of Al and Ti 1.5 eV too high. So a change in the barrier for electrons between insulators was no better than predicting none.", "caveats": ["By our own rule, a cell is partly crystallised if its cations' strongest Bragg peak is over half a perfect crystal's. Glassy ones have 0.15 to 0.4 of it, and some lie between.", "The hybrid's gaps of these glasses can miss those of real films by about 2 eV either way. Silica's is 9.9 eV against a measured 8.9 (Afanas'ev and Stesmans, 2000), and MgO's barriers on GaN are 2.3 eV for holes and 0.1 for electrons, against a measured 1.2 and 2.8 (Supardan and colleagues, 2019)."], "against_photoemission": "This very pair wasn't compared. In the check's SiO₂ on 4H-SiC, the insulator's conduction edge over the channel's valence edge is 0.13 eV above one group's measured value, and the barrier for holes is 0.88 eV above one group's measured value. This design may miss by another amount.", "quench_ps": 13.8, "partly_crystallised": false, "strongest_bragg_peak_of_the_cations": 0.247, "barriers_ev": {"electrons": 1.396, "holes": 2.815}, "r2scan_gap_at_one_k_point_ev": 1.789, "largest_force_left_ev_angstrom": 0.058, "structure_from_learned_potential": {"lattice_angstrom": [[9.228, 5.328, 0.0], [-9.228, 5.328, 0.0], [0.0, 0.0, 47.931]], "sites_fractional": [["Si", 0.9994, 0.5064, 0.5709], ["Si", 0.1655, 0.8399, 0.5728], ["Si", 0.9977, 0.002, 0.5747], ["Si", 0.1669, 0.3342, 0.5701], ["Si", 0.3293, 0.6645, 0.5714], ["Si", 0.332, 0.166, 0.5699], ["Si", 0.4961, 0.4997, 0.5714], ["Si", 0.6578, 0.8321, 0.5727], ["Si", 0.503, 0.001, 0.5724], ["Si", 0.6685, 0.3375, 0.5711], ["Si", 0.8321, 0.6711, 0.5752], ["Si", 0.835, 0.1751, 0.5714], ["C", 0.1653, 0.6714, 0.5589], ["C", 0.3363, 0.0022, 0.5591], ["C", 0.1638, 0.1651, 0.5583], ["C", 0.3325, 0.4998, 0.5575], ["C", 0.4964, 0.8335, 0.5583], ["C", 0.5002, 0.335, 0.5588], ["C", 0.6636, 0.6678, 0.5602], ["C", 0.83, 0.0021, 0.5609], ["C", 0.6666, 0.1693, 0.5585], ["C", 0.8322, 0.5051, 0.5586], ["C", 0.9973, 0.8366, 0.5598], ["C", 0.0023, 0.3385, 0.5583], ["Si", 0.166, 0.6677, 0.5194], ["Si", 0.3339, 0.0, 0.5194], ["Si", 0.1654, 0.1654, 0.5191], ["Si", 0.3334, 0.5, 0.5187], ["Si", 0.4995, 0.8335, 0.5192], ["Si", 0.5003, 0.3339, 0.519], ["Si", 0.6663, 0.667, 0.52], ["Si", 0.8328, 0.0, 0.5201], ["Si", 0.6665, 0.1668, 0.5192], ["Si", 0.8333, 0.5017, 0.5194], ["Si", 0.9991, 0.8337, 0.5202], ["Si", 0.0005, 0.3343, 0.5189], ["C", 0.1667, 0.5, 0.5062], ["C", 0.3333, 0.8333, 0.5062], ["C", 0.1667, 1.0, 0.5062], ["C", 0.3333, 0.3333, 0.5062], ["C", 0.5, 0.6667, 0.5062], ["C", 0.5, 0.1667, 0.5062], ["C", 0.6667, 0.5, 0.5062], ["C", 0.8333, 0.8333, 0.5062], ["C", 0.6667, 1.0, 0.5062], ["C", 0.8333, 0.3333, 0.5062], ["C", 0.0, 0.6667, 0.5062], ["C", 0.0, 0.1667, 0.5062], ["Si", 0.1667, 0.5, 0.4667], ["Si", 0.3333, 0.8333, 0.4667], ["Si", 0.1667, 1.0, 0.4667], ["Si", 0.3333, 0.3333, 0.4667], ["Si", 0.5, 0.6667, 0.4667], ["Si", 0.5, 0.1667, 0.4667], ["Si", 0.6667, 0.5, 0.4667], ["Si", 0.8333, 0.8333, 0.4667], ["Si", 0.6667, 1.0, 0.4667], ["Si", 0.8333, 0.3333, 0.4667], ["Si", 0.0, 0.6667, 0.4667], ["Si", 0.0, 0.1667, 0.4667], ["C", 0.1667, 0.6667, 0.4535], ["C", 0.3333, 0.0, 0.4535], ["C", 0.1667, 0.1667, 0.4535], ["C", 0.3333, 0.5, 0.4535], ["C", 0.5, 0.8333, 0.4535], ["C", 0.5, 0.3333, 0.4535], ["C", 0.6667, 0.6667, 0.4535], ["C", 0.8333, 0.0, 0.4535], ["C", 0.6667, 0.1667, 0.4535], ["C", 0.8333, 0.5, 0.4535], ["C", 0.0, 0.8333, 0.4535], ["C", 0.0, 0.3333, 0.4535], ["Si", 0.1667, 0.6667, 0.4141], ["Si", 0.3333, 0.0, 0.4141], ["Si", 0.1667, 0.1667, 0.4141], ["Si", 0.3333, 0.5, 0.4141], ["Si", 0.5, 0.8333, 0.4141], ["Si", 0.5, 0.3333, 0.4141], ["Si", 0.6667, 0.6667, 0.4141], ["Si", 0.8333, 0.0, 0.4141], ["Si", 0.6667, 0.1667, 0.4141], ["Si", 0.8333, 0.5, 0.4141], ["Si", 0.0, 0.8333, 0.4141], ["Si", 0.0, 0.3333, 0.4141], ["C", 1.0, 0.5, 0.4011], ["C", 0.1667, 0.8333, 0.4011], ["C", 0.0, 0.0, 0.4011], ["C", 0.1667, 0.3333, 0.4011], ["C", 0.3333, 0.6667, 0.4011], ["C", 0.3333, 0.1667, 0.4011], ["C", 0.5, 0.5, 0.4011], ["C", 0.6667, 0.8333, 0.4011], ["C", 0.5, 1.0, 0.4011], ["C", 0.6667, 0.3333, 0.4011], ["C", 0.8333, 0.6667, 0.4011], ["C", 0.8333, 0.1667, 0.4011], ["Si", 1.0, 0.5, 0.3616], ["Si", 0.1667, 0.8333, 0.3616], ["Si", 0.0, 0.0, 0.3616], ["Si", 0.1667, 0.3333, 0.3616], ["Si", 0.3333, 0.6667, 0.3616], ["Si", 0.3333, 0.1667, 0.3616], ["Si", 0.5, 0.5, 0.3616], ["Si", 0.6667, 0.8333, 0.3616], ["Si", 0.5, 1.0, 0.3616], ["Si", 0.6667, 0.3333, 0.3616], ["Si", 0.8333, 0.6667, 0.3616], ["Si", 0.8333, 0.1667, 0.3616], ["C", 0.1667, 0.6667, 0.3485], ["C", 0.3333, 0.0, 0.3485], ["C", 0.1667, 0.1667, 0.3485], ["C", 0.3333, 0.5, 0.3485], ["C", 0.5, 0.8333, 0.3485], ["C", 0.5, 0.3333, 0.3485], ["C", 0.6667, 0.6667, 0.3485], ["C", 0.8333, 0.0, 0.3485], ["C", 0.6667, 0.1667, 0.3485], ["C", 0.8333, 0.5, 0.3485], ["C", 0.0, 0.8333, 0.3485], ["C", 0.0, 0.3333, 0.3485], ["H", 0.1667, 0.6667, 0.3261], ["H", 0.3333, 0.0, 0.3261], ["H", 0.1667, 0.1667, 0.3261], ["H", 0.3333, 0.5, 0.3261], ["H", 0.5, 0.8333, 0.3261], ["H", 0.5, 0.3333, 0.3261], ["H", 0.6667, 0.6667, 0.3261], ["H", 0.8333, 0.0, 0.3261], ["H", 0.6667, 0.1667, 0.3261], ["H", 0.8333, 0.5, 0.3261], ["H", 0.0, 0.8333, 0.3261], ["H", 0.0, 0.3333, 0.3261], ["Si", 0.0004, 0.5011, 0.0006], ["Si", 0.163, 0.8336, 0.9983], ["Si", 0.9953, 0.9997, 0.0006], ["Si", 0.1647, 0.3385, 0.9995], ["Si", 0.3289, 0.6676, 0.9986], ["Si", 0.3357, 0.1684, 0.0072], ["Si", 0.4982, 0.5076, 0.9993], ["Si", 0.6713, 0.8351, 0.0011], ["Si", 0.5041, 0.9982, 0.9978], ["Si", 0.6678, 0.3356, 0.9978], ["Si", 0.8298, 0.6718, 1.0], ["Si", 0.8332, 0.1707, 0.0009], ["C", 0.164, 0.6693, 0.013], ["C", 0.3345, 0.9996, 0.012], ["C", 0.1662, 0.1687, 0.0116], ["C", 0.3298, 0.5005, 0.013], ["C", 0.5009, 0.8327, 0.0126], ["C", 0.5015, 0.3379, 0.0123], ["C", 0.6655, 0.6674, 0.0144], ["C", 0.8341, 0.005, 0.014], ["C", 0.6658, 0.169, 0.0126], ["C", 0.8327, 0.5034, 0.0119], ["C", 0.9988, 0.836, 0.0133], ["C", 0.9998, 0.3352, 0.0142], ["Si", 0.1659, 0.667, 0.0522], ["Si", 0.3337, 0.9989, 0.0526], ["Si", 0.166, 0.1672, 0.0529], ["Si", 0.3326, 0.5007, 0.0522], ["Si", 0.5003, 0.8331, 0.0519], ["Si", 0.5013, 0.3349, 0.0528], ["Si", 0.6663, 0.6669, 0.0529], ["Si", 0.8329, 0.0005, 0.0529], ["Si", 0.6666, 0.1669, 0.052], ["Si", 0.8334, 0.5007, 0.0519], ["Si", 0.9993, 0.833, 0.0524], ["Si", 0.0002, 0.3343, 0.053], ["C", 0.1667, 0.5, 0.0656], ["C", 0.3333, 0.8333, 0.0656], ["C", 0.1667, 1.0, 0.0656], ["C", 0.3333, 0.3333, 0.0656], ["C", 0.5, 0.6667, 0.0656], ["C", 0.5, 0.1667, 0.0656], ["C", 0.6667, 0.5, 0.0656], ["C", 0.8333, 0.8333, 0.0656], ["C", 0.6667, 1.0, 0.0656], ["C", 0.8333, 0.3333, 0.0656], ["C", 0.0, 0.6667, 0.0656], ["C", 0.0, 0.1667, 0.0656], ["Si", 0.1667, 0.5, 0.1051], ["Si", 0.3333, 0.8333, 0.1051], ["Si", 0.1667, 1.0, 0.1051], ["Si", 0.3333, 0.3333, 0.1051], ["Si", 0.5, 0.6667, 0.1051], ["Si", 0.5, 0.1667, 0.1051], ["Si", 0.6667, 0.5, 0.1051], ["Si", 0.8333, 0.8333, 0.1051], ["Si", 0.6667, 1.0, 0.1051], ["Si", 0.8333, 0.3333, 0.1051], ["Si", 0.0, 0.6667, 0.1051], ["Si", 0.0, 0.1667, 0.1051], ["C", 0.1667, 0.6667, 0.1182], ["C", 0.3333, 0.0, 0.1182], ["C", 0.1667, 0.1667, 0.1182], ["C", 0.3333, 0.5, 0.1182], ["C", 0.5, 0.8333, 0.1182], ["C", 0.5, 0.3333, 0.1182], ["C", 0.6667, 0.6667, 0.1182], ["C", 0.8333, 0.0, 0.1182], ["C", 0.6667, 0.1667, 0.1182], ["C", 0.8333, 0.5, 0.1182], ["C", 0.0, 0.8333, 0.1182], ["C", 0.0, 0.3333, 0.1182], ["Si", 0.1667, 0.6667, 0.1576], ["Si", 0.3333, 0.0, 0.1576], ["Si", 0.1667, 0.1667, 0.1576], ["Si", 0.3333, 0.5, 0.1576], ["Si", 0.5, 0.8333, 0.1576], ["Si", 0.5, 0.3333, 0.1576], ["Si", 0.6667, 0.6667, 0.1576], ["Si", 0.8333, 0.0, 0.1576], ["Si", 0.6667, 0.1667, 0.1576], ["Si", 0.8333, 0.5, 0.1576], ["Si", 0.0, 0.8333, 0.1576], ["Si", 0.0, 0.3333, 0.1576], ["C", 1.0, 0.5, 0.1706], ["C", 0.1667, 0.8333, 0.1706], ["C", 0.0, 0.0, 0.1706], ["C", 0.1667, 0.3333, 0.1706], ["C", 0.3333, 0.6667, 0.1706], ["C", 0.3333, 0.1667, 0.1706], ["C", 0.5, 0.5, 0.1706], ["C", 0.6667, 0.8333, 0.1706], ["C", 0.5, 1.0, 0.1706], ["C", 0.6667, 0.3333, 0.1706], ["C", 0.8333, 0.6667, 0.1706], ["C", 0.8333, 0.1667, 0.1706], ["Si", 1.0, 0.5, 0.2101], ["Si", 0.1667, 0.8333, 0.2101], ["Si", 0.0, 0.0, 0.2101], ["Si", 0.1667, 0.3333, 0.2101], ["Si", 0.3333, 0.6667, 0.2101], ["Si", 0.3333, 0.1667, 0.2101], ["Si", 0.5, 0.5, 0.2101], ["Si", 0.6667, 0.8333, 0.2101], ["Si", 0.5, 1.0, 0.2101], ["Si", 0.6667, 0.3333, 0.2101], ["Si", 0.8333, 0.6667, 0.2101], ["Si", 0.8333, 0.1667, 0.2101], ["C", 0.1667, 0.6667, 0.2233], ["C", 0.3333, 0.0, 0.2233], ["C", 0.1667, 0.1667, 0.2233], ["C", 0.3333, 0.5, 0.2233], ["C", 0.5, 0.8333, 0.2233], ["C", 0.5, 0.3333, 0.2233], ["C", 0.6667, 0.6667, 0.2233], ["C", 0.8333, 0.0, 0.2233], ["C", 0.6667, 0.1667, 0.2233], ["C", 0.8333, 0.5, 0.2233], ["C", 0.0, 0.8333, 0.2233], ["C", 0.0, 0.3333, 0.2233], ["H", 0.1667, 0.6667, 0.2456], ["H", 0.3333, 0.0, 0.2456], ["H", 0.1667, 0.1667, 0.2456], ["H", 0.3333, 0.5, 0.2456], ["H", 0.5, 0.8333, 0.2456], ["H", 0.5, 0.3333, 0.2456], ["H", 0.6667, 0.6667, 0.2456], ["H", 0.8333, 0.0, 0.2456], ["H", 0.6667, 0.1667, 0.2456], ["H", 0.8333, 0.5, 0.2456], ["H", 0.0, 0.8333, 0.2456], ["H", 0.0, 0.3333, 0.2456], ["O", 0.6329, 0.8241, 0.6073], ["Si", 0.5951, 0.1179, 0.7647], ["O", 0.5491, 0.4621, 0.7329], ["O", 0.1017, 0.553, 0.7071], ["O", 0.9667, 0.8467, 0.9258], ["O", 0.9671, 0.3267, 0.919], ["O", 0.7392, 0.764, 0.6886], ["Ca", 0.6464, 0.1606, 0.9356], ["O", 0.253, 0.0572, 0.6867], ["Si", 0.5838, 0.9232, 0.6292], ["O", 0.068, 0.2997, 0.6935], ["O", 0.8291, 0.6936, 0.9657], ["Ca", 0.5669, 0.4334, 0.9319], ["O", 0.5862, 0.237, 0.7448], ["O", 0.9978, 0.4786, 0.9659], ["O", 0.9688, 0.0052, 0.6717], ["O", 0.3618, 0.5499, 0.8574], ["Ca", 0.1808, 0.0219, 0.9365], ["O", 0.4453, 0.9853, 0.7748], ["Si", 0.9398, 0.526, 0.7673], ["Si", 0.3047, 0.5689, 0.8265], ["O", 0.0842, 0.668, 0.7552], ["O", 0.1817, 0.3266, 0.6048], ["Ca", 0.4967, 0.715, 0.9398], ["O", 0.5142, 0.1028, 0.8311], ["Ca", 0.9129, 0.5566, 0.6756], ["Si", 0.852, 0.8519, 0.9477], ["O", 0.0022, 0.8544, 0.7117], ["Si", 0.6666, 0.2399, 0.8228], ["O", 0.5307, 0.0708, 0.8921], ["O", 0.3389, 0.5155, 0.6921], ["Ca", 0.6043, 0.5701, 0.7828], ["O", 0.7836, 0.5507, 0.9065], ["O", 0.4568, 0.5408, 0.9089], ["O", 0.0963, 0.7936, 0.6662], ["O", 0.9981, 0.0126, 0.6089], ["O", 0.8019, 0.6862, 0.811], ["O", 0.6513, 0.7934, 0.7595], ["O", 0.1576, 0.5143, 0.6558], ["O", 0.5119, 0.9939, 0.9647], ["Si", 0.7644, 0.8748, 0.8868], ["Si", 0.666, 0.4078, 0.734], ["Ca", 0.3967, 0.5865, 0.6431], ["O", 0.6668, 0.3404, 0.9644], ["O", 0.523, 0.9998, 0.6067], ["O", 0.8489, 0.192, 0.9663], ["Si", 0.152, 0.8908, 0.6949], ["O", 0.4284, 0.1924, 0.9238], ["Ca", 0.812, 0.8389, 0.6376], ["O", 0.4543, 0.8148, 0.6493], ["O", 0.5012, 0.5221, 0.9664], ["O", 0.1097, 0.1544, 0.8723], ["O", 0.688, 0.3406, 0.6055], ["O", 0.7011, 0.2088, 0.7907], ["Ca", 0.3051, 0.9348, 0.8139], ["Si", 0.8266, 0.5567, 0.8213], ["O", 0.9824, 0.9968, 0.9664], ["O", 0.6951, 0.061, 0.748], ["Si", 0.4959, 0.5911, 0.8775], ["Ca", 0.9953, 0.2779, 0.872], ["O", 0.9813, 0.4968, 0.6054], ["Ca", 0.5847, 0.976, 0.8572], ["O", 0.8433, 0.7899, 0.8736], ["Si", 0.8354, 0.3529, 0.6186], ["O", 0.8625, 0.9889, 0.7259], ["O", 0.3049, 0.3066, 0.6497], ["O", 0.5876, 0.7747, 0.8786], ["O", 0.9454, 0.3843, 0.7583], ["Ca", 0.1699, 0.0106, 0.6394], ["O", 0.4664, 0.4704, 0.6064], ["Si", 0.7772, 0.9635, 0.7563], ["O", 0.7832, 0.5142, 0.7588], ["Si", 0.9945, 0.3322, 0.9515], ["O", 0.2358, 0.9917, 0.89], ["O", 0.7582, 0.8813, 0.9207], ["O", 0.4125, 0.568, 0.802], ["Si", 0.3225, 0.3191, 0.617], ["O", 0.8485, 0.3523, 0.6514], ["O", 0.39, 0.2115, 0.8672], ["Ca", 0.2857, 0.2725, 0.6961], ["O", 0.3296, 0.1798, 0.6048], ["O", 0.8724, 0.0297, 0.7844], ["O", 0.2393, 0.8366, 0.7147], ["O", 0.3219, 0.6481, 0.6043], ["O", 0.6123, 0.5465, 0.8656], ["Si", 0.7793, 0.6114, 0.8765], ["O", 0.9454, 0.5428, 0.8016], ["Ca", 0.9188, 0.9205, 0.828], ["Si", 0.1707, 0.4721, 0.6872], ["O", 0.6744, 0.399, 0.8195], ["O", 0.7318, 0.0133, 0.6458], ["O", 0.876, 0.5809, 0.8539], ["O", 0.7998, 0.2454, 0.8401], ["O", 0.1347, 0.327, 0.9653], ["Ca", 0.4386, 0.7673, 0.7792], ["O", 0.3161, 0.6624, 0.9658], ["O", 0.1578, 0.839, 0.965], ["O", 0.3347, 0.7398, 0.824], ["O", 0.1576, 0.9981, 0.8355], ["O", 0.3371, 0.6805, 0.7391], ["Ca", 0.5353, 0.6669, 0.717], ["O", 0.8117, 0.0165, 0.8683], ["O", 0.7628, 0.4142, 0.7079], ["O", 0.1394, 0.4356, 0.8259], ["O", 0.7039, 0.8388, 0.9676], ["O", 0.8475, 0.2144, 0.6053], ["Ca", 0.2127, 0.7218, 0.634], ["Si", 0.8892, 0.9037, 0.6988], ["Ca", 0.9516, 0.2828, 0.7997], ["O", 0.1755, 0.8603, 0.606], ["Ca", 0.865, 0.2634, 0.718], ["O", 0.8246, 0.6771, 0.6085], ["Si", 0.4123, 0.122, 0.8931], ["Ca", 0.9817, 0.6519, 0.9357], ["Si", 0.2117, 0.0926, 0.8642], ["Si", 0.197, 0.6858, 0.7299], ["Ca", 0.9647, 0.1944, 0.6471]]}, "structure_after_r2scan": {"lattice_angstrom": [[9.228, 5.328, 0.0], [-9.228, 5.328, 0.0], [0.0, 0.0, 47.931]], "sites_fractional": [["Si", 0.9988, 0.5021, 0.5701], ["Si", 0.1665, 0.8344, 0.5727], ["Si", 0.9989, 0.9989, 0.5745], ["Si", 0.1665, 0.3306, 0.5697], ["Si", 0.3296, 0.661, 0.5712], ["Si", 0.3321, 0.1616, 0.5692], ["Si", 0.4944, 0.4941, 0.5717], ["Si", 0.6578, 0.8282, 0.5726], ["Si", 0.5041, 0.9977, 0.5726], ["Si", 0.6684, 0.3341, 0.5709], ["Si", 0.8322, 0.667, 0.5747], ["Si", 0.8345, 0.1721, 0.5716], ["C", 0.1654, 0.6672, 0.5586], ["C", 0.3366, 0.9981, 0.559], ["C", 0.1639, 0.1622, 0.5579], ["C", 0.3324, 0.4966, 0.5576], ["C", 0.4968, 0.8305, 0.5584], ["C", 0.5003, 0.3316, 0.5586], ["C", 0.6628, 0.6635, 0.5604], ["C", 0.8303, 0.9993, 0.5612], ["C", 0.6665, 0.1663, 0.5585], ["C", 0.8321, 0.5018, 0.5583], ["C", 0.9984, 0.8335, 0.5599], ["C", 0.0017, 0.3346, 0.5582], ["Si", 0.1661, 0.667, 0.5193], ["Si", 0.3341, 0.9992, 0.5194], ["Si", 0.1653, 0.1649, 0.519], ["Si", 0.3335, 0.4996, 0.5188], ["Si", 0.4994, 0.8329, 0.5193], ["Si", 0.5006, 0.3335, 0.519], ["Si", 0.6658, 0.6659, 0.52], ["Si", 0.8327, 0.9997, 0.5202], ["Si", 0.6664, 0.1662, 0.5192], ["Si", 0.8332, 0.5012, 0.5193], ["Si", 0.9994, 0.8332, 0.5202], ["Si", 0.0005, 0.3336, 0.5189], ["C", 0.1667, 0.5, 0.5062], ["C", 0.3333, 0.8333, 0.5062], ["C", 0.1667, 1.0, 0.5062], ["C", 0.3333, 0.3333, 0.5062], ["C", 0.5, 0.6667, 0.5062], ["C", 0.5, 0.1667, 0.5062], ["C", 0.6667, 0.5, 0.5062], ["C", 0.8333, 0.8333, 0.5062], ["C", 0.6667, 1.0, 0.5062], ["C", 0.8333, 0.3333, 0.5062], ["C", 0.0, 0.6667, 0.5062], ["C", 0.0, 0.1667, 0.5062], ["Si", 0.1667, 0.5, 0.4667], ["Si", 0.3333, 0.8333, 0.4667], ["Si", 0.1667, 1.0, 0.4667], ["Si", 0.3333, 0.3333, 0.4667], ["Si", 0.5, 0.6667, 0.4667], ["Si", 0.5, 0.1667, 0.4667], ["Si", 0.6667, 0.5, 0.4667], ["Si", 0.8333, 0.8333, 0.4667], ["Si", 0.6667, 1.0, 0.4667], ["Si", 0.8333, 0.3333, 0.4667], ["Si", 0.0, 0.6667, 0.4667], ["Si", 0.0, 0.1667, 0.4667], ["C", 0.1667, 0.6667, 0.4535], ["C", 0.3333, 0.0, 0.4535], ["C", 0.1667, 0.1667, 0.4535], ["C", 0.3333, 0.5, 0.4535], ["C", 0.5, 0.8333, 0.4535], ["C", 0.5, 0.3333, 0.4535], ["C", 0.6667, 0.6667, 0.4535], ["C", 0.8333, 0.0, 0.4535], ["C", 0.6667, 0.1667, 0.4535], ["C", 0.8333, 0.5, 0.4535], ["C", 0.0, 0.8333, 0.4535], ["C", 0.0, 0.3333, 0.4535], ["Si", 0.1667, 0.6667, 0.4141], ["Si", 0.3333, 0.0, 0.4141], ["Si", 0.1667, 0.1667, 0.4141], ["Si", 0.3333, 0.5, 0.4141], ["Si", 0.5, 0.8333, 0.4141], ["Si", 0.5, 0.3333, 0.4141], ["Si", 0.6667, 0.6667, 0.4141], ["Si", 0.8333, 0.0, 0.4141], ["Si", 0.6667, 0.1667, 0.4141], ["Si", 0.8333, 0.5, 0.4141], ["Si", 0.0, 0.8333, 0.4141], ["Si", 0.0, 0.3333, 0.4141], ["C", 1.0, 0.5, 0.4011], ["C", 0.1667, 0.8333, 0.4011], ["C", 0.0, 0.0, 0.4011], ["C", 0.1667, 0.3333, 0.4011], ["C", 0.3333, 0.6667, 0.4011], ["C", 0.3333, 0.1667, 0.4011], ["C", 0.5, 0.5, 0.4011], ["C", 0.6667, 0.8333, 0.4011], ["C", 0.5, 1.0, 0.4011], ["C", 0.6667, 0.3333, 0.4011], ["C", 0.8333, 0.6667, 0.4011], ["C", 0.8333, 0.1667, 0.4011], ["Si", 1.0, 0.5, 0.3616], ["Si", 0.1667, 0.8333, 0.3616], ["Si", 0.0, 0.0, 0.3616], ["Si", 0.1667, 0.3333, 0.3616], ["Si", 0.3333, 0.6667, 0.3616], ["Si", 0.3333, 0.1667, 0.3616], ["Si", 0.5, 0.5, 0.3616], ["Si", 0.6667, 0.8333, 0.3616], ["Si", 0.5, 1.0, 0.3616], ["Si", 0.6667, 0.3333, 0.3616], ["Si", 0.8333, 0.6667, 0.3616], ["Si", 0.8333, 0.1667, 0.3616], ["C", 0.1667, 0.6667, 0.3485], ["C", 0.3333, 0.0, 0.3485], ["C", 0.1667, 0.1667, 0.3485], ["C", 0.3333, 0.5, 0.3485], ["C", 0.5, 0.8333, 0.3485], ["C", 0.5, 0.3333, 0.3485], ["C", 0.6667, 0.6667, 0.3485], ["C", 0.8333, 0.0, 0.3485], ["C", 0.6667, 0.1667, 0.3485], ["C", 0.8333, 0.5, 0.3485], ["C", 0.0, 0.8333, 0.3485], ["C", 0.0, 0.3333, 0.3485], ["H", 0.1667, 0.6667, 0.3261], ["H", 0.3333, 0.0, 0.3261], ["H", 0.1667, 0.1667, 0.3261], ["H", 0.3333, 0.5, 0.3261], ["H", 0.5, 0.8333, 0.3261], ["H", 0.5, 0.3333, 0.3261], ["H", 0.6667, 0.6667, 0.3261], ["H", 0.8333, 0.0, 0.3261], ["H", 0.6667, 0.1667, 0.3261], ["H", 0.8333, 0.5, 0.3261], ["H", 0.0, 0.8333, 0.3261], ["H", 0.0, 0.3333, 0.3261], ["Si", 0.0018, 0.4994, 0.0001], ["Si", 0.1651, 0.8352, 0.9979], ["Si", 0.9954, 0.9977, 0.0001], ["Si", 0.1668, 0.3372, 0.9999], ["Si", 0.3301, 0.6668, 0.9983], ["Si", 0.3368, 0.1673, 0.0071], ["Si", 0.4988, 0.5047, 0.9992], ["Si", 0.6718, 0.8341, 0.0006], ["Si", 0.5051, 0.9975, 0.9981], ["Si", 0.6683, 0.3337, 0.9984], ["Si", 0.8313, 0.6697, 0.9998], ["Si", 0.8349, 0.1698, 0.001], ["C", 0.1651, 0.669, 0.0124], ["C", 0.3356, 0.9991, 0.0122], ["C", 0.1665, 0.1668, 0.0116], ["C", 0.3316, 0.5001, 0.013], ["C", 0.5017, 0.8314, 0.0125], ["C", 0.5021, 0.3366, 0.0126], ["C", 0.6665, 0.6662, 0.0139], ["C", 0.8346, 0.0036, 0.0137], ["C", 0.6674, 0.1678, 0.0127], ["C", 0.8344, 0.5022, 0.0117], ["C", 0.9995, 0.8348, 0.0131], ["C", 0.0013, 0.3345, 0.0141], ["Si", 0.1659, 0.6669, 0.0518], ["Si", 0.3339, 0.9989, 0.0527], ["Si", 0.166, 0.1666, 0.053], ["Si", 0.3329, 0.5007, 0.0521], ["Si", 0.5006, 0.8327, 0.0518], ["Si", 0.5011, 0.3344, 0.0529], ["Si", 0.6663, 0.6666, 0.0526], ["Si", 0.8328, 0.0001, 0.0527], ["Si", 0.667, 0.1666, 0.052], ["Si", 0.8339, 0.5006, 0.0518], ["Si", 0.9993, 0.8327, 0.0522], ["Si", 0.0005, 0.3343, 0.0529], ["C", 0.1667, 0.5, 0.0656], ["C", 0.3333, 0.8333, 0.0656], ["C", 0.1667, 1.0, 0.0656], ["C", 0.3333, 0.3333, 0.0656], ["C", 0.5, 0.6667, 0.0656], ["C", 0.5, 0.1667, 0.0656], ["C", 0.6667, 0.5, 0.0656], ["C", 0.8333, 0.8333, 0.0656], ["C", 0.6667, 1.0, 0.0656], ["C", 0.8333, 0.3333, 0.0656], ["C", 0.0, 0.6667, 0.0656], ["C", 0.0, 0.1667, 0.0656], ["Si", 0.1667, 0.5, 0.1051], ["Si", 0.3333, 0.8333, 0.1051], ["Si", 0.1667, 1.0, 0.1051], ["Si", 0.3333, 0.3333, 0.1051], ["Si", 0.5, 0.6667, 0.1051], ["Si", 0.5, 0.1667, 0.1051], ["Si", 0.6667, 0.5, 0.1051], ["Si", 0.8333, 0.8333, 0.1051], ["Si", 0.6667, 1.0, 0.1051], ["Si", 0.8333, 0.3333, 0.1051], ["Si", 0.0, 0.6667, 0.1051], ["Si", 0.0, 0.1667, 0.1051], ["C", 0.1667, 0.6667, 0.1182], ["C", 0.3333, 0.0, 0.1182], ["C", 0.1667, 0.1667, 0.1182], ["C", 0.3333, 0.5, 0.1182], ["C", 0.5, 0.8333, 0.1182], ["C", 0.5, 0.3333, 0.1182], ["C", 0.6667, 0.6667, 0.1182], ["C", 0.8333, 0.0, 0.1182], ["C", 0.6667, 0.1667, 0.1182], ["C", 0.8333, 0.5, 0.1182], ["C", 0.0, 0.8333, 0.1182], ["C", 0.0, 0.3333, 0.1182], ["Si", 0.1667, 0.6667, 0.1576], ["Si", 0.3333, 0.0, 0.1576], ["Si", 0.1667, 0.1667, 0.1576], ["Si", 0.3333, 0.5, 0.1576], ["Si", 0.5, 0.8333, 0.1576], ["Si", 0.5, 0.3333, 0.1576], ["Si", 0.6667, 0.6667, 0.1576], ["Si", 0.8333, 0.0, 0.1576], ["Si", 0.6667, 0.1667, 0.1576], ["Si", 0.8333, 0.5, 0.1576], ["Si", 0.0, 0.8333, 0.1576], ["Si", 0.0, 0.3333, 0.1576], ["C", 1.0, 0.5, 0.1706], ["C", 0.1667, 0.8333, 0.1706], ["C", 0.0, 0.0, 0.1706], ["C", 0.1667, 0.3333, 0.1706], ["C", 0.3333, 0.6667, 0.1706], ["C", 0.3333, 0.1667, 0.1706], ["C", 0.5, 0.5, 0.1706], ["C", 0.6667, 0.8333, 0.1706], ["C", 0.5, 1.0, 0.1706], ["C", 0.6667, 0.3333, 0.1706], ["C", 0.8333, 0.6667, 0.1706], ["C", 0.8333, 0.1667, 0.1706], ["Si", 1.0, 0.5, 0.2101], ["Si", 0.1667, 0.8333, 0.2101], ["Si", 0.0, 0.0, 0.2101], ["Si", 0.1667, 0.3333, 0.2101], ["Si", 0.3333, 0.6667, 0.2101], ["Si", 0.3333, 0.1667, 0.2101], ["Si", 0.5, 0.5, 0.2101], ["Si", 0.6667, 0.8333, 0.2101], ["Si", 0.5, 1.0, 0.2101], ["Si", 0.6667, 0.3333, 0.2101], ["Si", 0.8333, 0.6667, 0.2101], ["Si", 0.8333, 0.1667, 0.2101], ["C", 0.1667, 0.6667, 0.2233], ["C", 0.3333, 0.0, 0.2233], ["C", 0.1667, 0.1667, 0.2233], ["C", 0.3333, 0.5, 0.2233], ["C", 0.5, 0.8333, 0.2233], ["C", 0.5, 0.3333, 0.2233], ["C", 0.6667, 0.6667, 0.2233], ["C", 0.8333, 0.0, 0.2233], ["C", 0.6667, 0.1667, 0.2233], ["C", 0.8333, 0.5, 0.2233], ["C", 0.0, 0.8333, 0.2233], ["C", 0.0, 0.3333, 0.2233], ["H", 0.1667, 0.6667, 0.2456], ["H", 0.3333, 0.0, 0.2456], ["H", 0.1667, 0.1667, 0.2456], ["H", 0.3333, 0.5, 0.2456], ["H", 0.5, 0.8333, 0.2456], ["H", 0.5, 0.3333, 0.2456], ["H", 0.6667, 0.6667, 0.2456], ["H", 0.8333, 0.0, 0.2456], ["H", 0.6667, 0.1667, 0.2456], ["H", 0.8333, 0.5, 0.2456], ["H", 0.0, 0.8333, 0.2456], ["H", 0.0, 0.3333, 0.2456], ["O", 0.6332, 0.8171, 0.6073], ["Si", 0.5953, 0.0757, 0.7653], ["O", 0.557, 0.4311, 0.7361], ["O", 0.1086, 0.523, 0.7059], ["O", 0.9684, 0.8452, 0.9247], ["O", 0.9837, 0.3163, 0.9187], ["O", 0.7575, 0.7213, 0.6874], ["Ca", 0.6552, 0.1583, 0.9375], ["O", 0.262, 0.0248, 0.685], ["Si", 0.5851, 0.917, 0.6293], ["O", 0.0633, 0.2699, 0.6913], ["O", 0.8317, 0.689, 0.9651], ["Ca", 0.5767, 0.4257, 0.9323], ["O", 0.5845, 0.1968, 0.7463], ["O", 0.0005, 0.4747, 0.9652], ["O", 0.9735, 0.9803, 0.672], ["O", 0.3751, 0.5221, 0.8562], ["Ca", 0.1786, 0.0332, 0.9331], ["O", 0.4466, 0.945, 0.7765], ["Si", 0.9477, 0.483, 0.7672], ["Si", 0.3024, 0.5197, 0.8256], ["O", 0.0888, 0.6268, 0.7548], ["O", 0.1782, 0.3171, 0.6044], ["Ca", 0.4965, 0.6978, 0.9398], ["O", 0.5242, 0.0595, 0.8321], ["Ca", 0.8686, 0.5501, 0.6774], ["Si", 0.8509, 0.8425, 0.9476], ["O", 0.0167, 0.836, 0.7126], ["Si", 0.6727, 0.1986, 0.8227], ["O", 0.5514, 0.055, 0.8949], ["O", 0.3393, 0.4781, 0.6919], ["Ca", 0.6094, 0.5317, 0.7832], ["O", 0.7985, 0.526, 0.9074], ["O", 0.4743, 0.5365, 0.9076], ["O", 0.0881, 0.7595, 0.6668], ["O", 0.001, 0.0075, 0.6088], ["O", 0.8131, 0.644, 0.8107], ["O", 0.6519, 0.7531, 0.7596], ["O", 0.1691, 0.4827, 0.6538], ["O", 0.5136, 0.9922, 0.9652], ["Si", 0.7863, 0.8439, 0.886], ["Si", 0.6666, 0.368, 0.7359], ["Ca", 0.4065, 0.5853, 0.6416], ["O", 0.6662, 0.3351, 0.965], ["O", 0.5293, 0.997, 0.6067], ["O", 0.8539, 0.1909, 0.9663], ["Si", 0.1597, 0.8604, 0.6945], ["O", 0.4388, 0.1832, 0.923], ["Ca", 0.8159, 0.8317, 0.6364], ["O", 0.4559, 0.8071, 0.6492], ["O", 0.5005, 0.5121, 0.966], ["O", 0.1403, 0.1301, 0.8823], ["O", 0.6883, 0.3381, 0.6053], ["O", 0.7061, 0.1663, 0.7908], ["Ca", 0.309, 0.892, 0.8172], ["Si", 0.8344, 0.5125, 0.8213], ["O", 0.9803, 0.9908, 0.9657], ["O", 0.6929, 0.0196, 0.7478], ["Si", 0.5133, 0.5719, 0.8757], ["Ca", 0.0251, 0.2523, 0.8733], ["O", 0.9816, 0.4928, 0.6048], ["Ca", 0.6315, 0.9789, 0.8612], ["O", 0.8599, 0.753, 0.8729], ["Si", 0.8354, 0.3522, 0.6188], ["O", 0.8561, 0.9474, 0.7248], ["O", 0.2839, 0.2684, 0.649], ["O", 0.616, 0.7534, 0.8725], ["O", 0.9517, 0.3412, 0.7576], ["Ca", 0.1769, 0.9924, 0.6386], ["O", 0.46, 0.4567, 0.6069], ["Si", 0.7755, 0.9232, 0.7557], ["O", 0.7904, 0.4713, 0.7599], ["Si", 0.0015, 0.3288, 0.9514], ["O", 0.2538, 0.9594, 0.8918], ["O", 0.7467, 0.843, 0.9191], ["O", 0.4111, 0.5214, 0.801], ["Si", 0.3146, 0.3032, 0.6169], ["O", 0.8513, 0.3645, 0.6515], ["O", 0.4021, 0.1747, 0.8666], ["Ca", 0.2575, 0.2237, 0.6944], ["O", 0.3276, 0.169, 0.6039], ["O", 0.8754, 0.9897, 0.7833], ["O", 0.2442, 0.8042, 0.7145], ["O", 0.3218, 0.642, 0.6041], ["O", 0.6221, 0.5115, 0.866], ["Si", 0.7897, 0.5744, 0.8765], ["O", 0.9524, 0.4955, 0.8017], ["Ca", 0.9221, 0.877, 0.8263], ["Si", 0.1736, 0.4424, 0.6856], ["O", 0.6802, 0.3568, 0.8194], ["O", 0.7363, 0.0055, 0.6457], ["O", 0.8814, 0.5358, 0.854], ["O", 0.8062, 0.2045, 0.8402], ["O", 0.14, 0.3243, 0.9656], ["Ca", 0.4352, 0.724, 0.7792], ["O", 0.3184, 0.6599, 0.9654], ["O", 0.162, 0.8474, 0.9646], ["O", 0.3094, 0.6776, 0.8209], ["O", 0.1586, 0.97, 0.8382], ["O", 0.3435, 0.647, 0.7382], ["Ca", 0.5361, 0.6233, 0.7172], ["O", 0.8506, 0.9919, 0.8685], ["O", 0.7573, 0.376, 0.7088], ["O", 0.1433, 0.3749, 0.8275], ["O", 0.7037, 0.8356, 0.9669], ["O", 0.8479, 0.2131, 0.6057], ["Ca", 0.1798, 0.6768, 0.6328], ["Si", 0.8977, 0.8725, 0.6984], ["Ca", 0.9558, 0.2376, 0.7993], ["O", 0.1768, 0.8442, 0.6061], ["Ca", 0.8623, 0.2311, 0.7156], ["O", 0.8253, 0.6707, 0.6082], ["Si", 0.4274, 0.0981, 0.8944], ["Ca", 0.0003, 0.6602, 0.9359], ["Si", 0.223, 0.0603, 0.8671], ["Si", 0.2024, 0.6515, 0.729], ["Ca", 0.9765, 0.1828, 0.6439]]}, "definitions": "The barrier for holes is the channel's valence edge less the insulator's, and that for electrons is the insulator's conduction edge less the channel's. By our own rule, the glass's valence edge passes over one filled level for every 20 anions, which in oxides usually puts it 0.2 to 0.7 eV under the highest, and with nitrogen can put it further. Its conduction edge passes over up to as many empty levels that are spread over fewer than ten atoms.", "run_times": ["r²SCAN and HSE06 on the channel's crystal (8 atoms): 8 s on 16 vCPUs (Intel Xeon).", "melt, quench and vibrations of the glass with PET-MAD, 6 runs (115 atoms): 2,171 to 2,565 s each on 4 vCPUs (AMD EPYC).", "r²SCAN relaxation of the glass in the DFT code, 6 runs (115 atoms): 167 to 772 s each on 16 vCPUs (AMD EPYC, Intel Xeon).", "levels of the glass in the DFT code, once with HSE06 and twice with dielectric-dependent PBE0, 6 runs (115 atoms): 275 to 864 s each on 16 vCPUs (AMD EPYC, Intel Xeon).", "melt and quench of the insulator on the channel with PET-MAD, 10 runs (285 atoms): 817 to 3,492 s each on 16 vCPUs (AMD EPYC, Intel Xeon).", "r²SCAN relaxation of the stack in the DFT code, 10 runs (381 atoms): 195 to 561 s each on 16 vCPUs (AMD EPYC, Intel Xeon)."]}